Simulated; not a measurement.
{"property": "capture of carriers at a defect's level", "host": "monoclinic HfO₂", "formula": "HfO2", "space_group": "P2_1/c", "defect": "Ag on a site of Hf", "symbol": "Ag_Hf", "level": "(-2/-3)", "series": ["Capture at the levels of Ag_Hf in monoclinic HfO₂", "Capture at the (-2/-3) level of Ag_Hf in monoclinic HfO₂, alone and with a neighbouring defect", "Capture at the (-2/-3) level of defects on a site of Hf in monoclinic HfO₂", "Capture at the (-2/-3) level of Ag on a cation's site, in several hosts"], "method": "Every value is calculated by DFT, and not measured, in our plane-wave PAW DFT code. Each is under its method's name: the screened hybrid HSE06; DD-r²SCAN, which is r²SCAN with a share of 1/ε∞ = 0.22 of unscreened exact exchange; the middle-range hybrid HISS; or plain r²SCAN, whose gap is too narrow. The cell has 144 sites, on r²SCAN's lattice, with one mean-value k-point and smooth cutoffs centred on 510 eV (HSE06 and HISS) and 540 eV (DD-r²SCAN and r²SCAN). Each charge's start came from a search of many sites, shapes and spins in r²SCAN and HSE06. HSE06 relaxed those starts. To find two states that a downhill path joins, one charge's structure is then given the other charge and relaxed. Each method relaxed both states at those spins, and followed each along the line through the minima, with closed shells kept unpolarised. Lower electronic states were searched for at both minima's structures, and not at the other points. The points take a looser SCF tolerance than the default, which moved a test's energy by under 0.2 meV. Where the carrier leaves its orbital on the defect, the difference of the two curves is extended as a straight line. Levels have Kumagai and Oba's correction (Phys. Rev. B 89, 195205), and count from that method's own band edges. The ions beyond the cell are added, as a second vibration that a point charge displaces, to the relaxation energies, Huang–Rhys factors, light, barriers and cross-sections. Cross-sections follow Alkauskas, Yan and Van de Walle (Phys. Rev. B 90, 075202), on each method's anharmonic curves. All take HSE06's electron–phonon coupling with the bands within 26 meV of the edge, uncorrected for the cell's charge, and a point charge's Sommerfeld factor at HSE06's harmonic mean mass. That analysis is by our own code. There is no spin–orbit coupling, dispersion term, vibrational entropy or narrowing of the gap by vibrations.", "lab_check": {"result": "This kind missed most of the marks that were set before it was compared with measurements. Only its levels passed. The figures are HSE06's, mostly for Si, Ge and GaN, and no gate oxide or silicon nitride was checked.", "levels": "Passed in HSE06 and DD-r²SCAN, and missed in the other two. 55 of 57 were found, and missed by 0.13 eV on average (10% of the gap), and by up to 0.67. DD-r²SCAN's missed by 0.13, HISS's by 0.18 and r²SCAN's by 0.28. Differences within a host missed by 0.14 eV, which is 90% of their mean size, though those over 0.2 eV had the right sign in 93% of pairs. The only three in oxides (Ga₂O₃ and ZnO) were all about 0.4 eV too shallow (34 to 71% of their depth). HSE06's gaps of GaN and AlN are 8% too narrow, and the other hybrids' 5 to 16% too wide. Oxides' gaps may be further off.", "relaxation_energies": "Missed. 20 were too large by 0.17 eV on average (53% of the measured mean), as an offset and not a factor, and the other hybrids' were larger still. In GaN about 0.07 eV of that comes from how the measured ones are defined. Changes within a host were good to 28%, and those over 0.1 eV had the right sign in 96% of pairs. Ten phonon energies were 37% too low, largely as they leave out the ions beyond the cell.", "light": "Missed. All 16 energies were too low, by 0.45 eV on average (17%; DD-r²SCAN's missed by 12% and HISS's by 11%) and by up to 1.3 in ZnO, though changes over 0.2 eV within a host all had the right sign. Ten widths in GaN were within 11% on average, but their order was unreliable.", "cross_sections": "Missed badly. 30 of 44 got a value. The 16 that release under three times their relaxation energy were off by a median factor of 10, and by up to 10⁵. The other 14 were off by a median factor of about 6,000, and by up to 10¹⁰ or more, nearly all too low, as were all 7 at attractive centres.", "barriers": "Missed. The cross-sections' own had a value for only 11, which missed by 0.02 eV on average, or as much as their size. Of the 16 classical barriers on the curves, 8 were under 0.1 eV, and the rest were 0.12 to 2.3 eV. So a high barrier or a small cross-section here doesn't show that the real capture is slow."}, "known_error": "A random sample, of 69 levels of 25 defects, was repeated in HSE06 in a cell about twice as large, at one k-point. In gaps over 2 eV the levels moved by 0.3% of the gap on average, the relaxation energies by 1.5% of their mean and the barriers by 5% of theirs. In narrower gaps those were 1.3%, 7% and 27%, the last mostly in a few cases. Cross-sections typically moved under twofold, but at worst by over 10⁵ (in Ge). By the later, fuller set of those repeats, about one in nine distances between the minima, and one in seven Huang–Rhys factors, moved by 10% or more. Searching 26 crossings in all coordinates changed their barriers by about 20% of their mean, and lowered 5 by over 0.1 eV. In a small cell, VASP's HSE06 repeated 172 sums of the two relaxation energies to 0.3% of their mean in the wider gaps, and to 0.5% in the narrower. In one more it ended in another electronic state, and was 55% higher. A barrier that rests on an extended curve is rough. Searching 47 defects again, with three times the random moves, found a state that was over 0.1 eV lower at 5 of their 154 stable charges (3%), all in oxides.", "definitions": "Q is the mass-weighted distance along the straight line from the higher charge's minimum (x = 0) to the lower's (x = 1). A charge's relaxation energy is its energy at the other's structure above its own minimum. Its phonon energy is from the cell's curvature along Q about that minimum, and its Huang–Rhys factor counts the phonons in its relaxation. A barrier on the curves is the least classical energy at which the two states meet, with the carrier at its band's edge. Tunnelling or a crossing off the line can make a real activation energy far lower, and a repulsive centre's field adds to it. Marcus's is (released − λ)²/4λ, for the mean relaxation energy λ, where the two are within twofold. A capture is inverted if it releases more than the final charge's relaxation energy. Light's energies are vertical ones, between the level and that band's edge. They're given where they lie in the gap and both charges keep the carrier on the defect, and don't show that it glows. A width is at half height, for a Gaussian. It takes one vibration along the line for all those in the cell, and so is narrower than they would give wherever soft and stiff ones both take part. A cross-section is for direct capture by many phonons alone, into one final structure, and is the coefficient over √(3kT/m), with the density-of-states mass. It leaves out capture through excited or hydrogen-like states, other vibrations, Auger capture and light, so a real one can be far larger. The carrier is taken to be in its band, though many oxides trap holes by themselves. A host's atom between the sites, with an empty site beside it, has sometimes just swung aside by about 1 Å, with its bonds whole. A small v is a vacancy.", "notes_with_values_in_HSE06_unless_they_name_another_method": ["In this host HSE06 traps a hole with no defect, about 0.11 eV from its band's edge. So a defect binds one only by as much as its level is deeper than that."], "band_gap_eV": {"HSE06": 5.72, "DD-r²SCAN": 6.58, "HISS": 6.58, "r²SCAN": 4.59}, "level_above_valence_band_eV": {"HSE06": 2.98, "DD-r²SCAN": 3.42, "HISS": 3.54, "r²SCAN": 2.37}, "distance_between_the_minima_u½Å": {"HSE06": 4.7, "DD-r²SCAN": 4.51, "HISS": 4.45, "r²SCAN": 4.43}, "longest_move_of_an_atom_Å": {"HSE06": 0.41, "DD-r²SCAN": 0.39, "HISS": 0.38, "r²SCAN": 0.38}, "part_of_each_relaxation_energy_from_ions_beyond_the_cell_eV": 0.28, "states": [{"charge": -2, "net_spin_μB": 1, "structure_in_HSE06": "One Ag lies 0.47 Å from a 7-fold site of Hf, with 5 O at 2.06 to 2.66 Å.", "relaxation_energy_eV": {"HSE06": 1.11, "DD-r²SCAN": 1.14, "HISS": 1.23, "r²SCAN": 0.96}, "phonon_energy_meV": {"HSE06": 19, "DD-r²SCAN": 20, "HISS": 22, "r²SCAN": 18}, "Huang_Rhys_factor": {"HSE06": 46.0, "DD-r²SCAN": 45.0, "HISS": 47.0, "r²SCAN": 40.0}}, {"charge": -3, "net_spin_μB": 0, "structure_in_HSE06": "One Ag lies on a 7-fold site of Hf, with 7 O at 2.25 to 2.52 Å.", "relaxation_energy_eV": {"HSE06": 1.27, "DD-r²SCAN": 1.3, "HISS": 1.39, "r²SCAN": 1.11}, "phonon_energy_meV": {"HSE06": 19, "DD-r²SCAN": 20, "HISS": 21, "r²SCAN": 19}, "Huang_Rhys_factor": {"HSE06": 54.0, "DD-r²SCAN": 53.0, "HISS": 55.0, "r²SCAN": 47.0}}], "electron_capture": {"reaction": "Ag_Hf(-2) + e⁻ → Ag_Hf(-3)", "centre": "repulsive", "energy_released_eV": {"HSE06": 2.74, "DD-r²SCAN": 3.16, "HISS": 3.03, "r²SCAN": 2.21}, "barrier_on_the_curves_eV": {"HSE06": 0.54, "DD-r²SCAN": 0.85, "HISS": 0.58, "r²SCAN": 0.33}, "Marcus's_barrier_eV": {"HSE06": 0.5, "DD-r²SCAN": 0.77, "HISS": 0.57, "r²SCAN": 0.33}, "emitted_light_eV": {"HSE06": 1.47, "DD-r²SCAN": 1.86, "HISS": 1.64, "r²SCAN": 1.1}, "its_width_at_0_K_eV": {"HSE06": 0.48, "DD-r²SCAN": 0.49, "HISS": 0.51, "r²SCAN": 0.46}, "absorbed_light_that_frees_the_carrier_eV": {"HSE06": 3.85, "DD-r²SCAN": 4.31, "HISS": 4.26, "r²SCAN": 3.17}, "direct_multiphonon_cross_section_at_300_K_cm²": {"HSE06": "under 1e-24", "DD-r²SCAN": "under 1e-24", "HISS": "under 1e-24", "r²SCAN": 4.3e-23}, "in_HSE06": {"coupling_eV_per_u½Å": 0.0033, "coupling_taken_at": "Ag_Hf(-3)", "Sommerfeld_factor_at_300_K": 0.00016}}, "hole_capture": {"reaction": "Ag_Hf(-3) + h⁺ → Ag_Hf(-2)", "centre": "attractive", "energy_released_eV": {"HSE06": 2.98, "DD-r²SCAN": 3.42, "HISS": 3.54, "r²SCAN": 2.37}, "barrier_rests_on_an_extended_curve_in": "HSE06, DD-r²SCAN, HISS and r²SCAN", "barrier_on_the_curves_eV": {"HSE06": "1.1 to 1.6, by where the extension begins", "DD-r²SCAN": "1.5 to 2.3, by where the extension begins", "HISS": "1.4 to 2.2, by where the extension begins", "r²SCAN": 1.0}, "Marcus's_barrier_eV": {"HSE06": 0.67, "DD-r²SCAN": 0.98, "HISS": 0.96, "r²SCAN": 0.43}, "emitted_light_eV": {"HSE06": 1.87, "DD-r²SCAN": 2.27, "HISS": 2.32, "r²SCAN": 1.41}, "its_width_at_0_K_eV": {"HSE06": 0.43, "DD-r²SCAN": 0.44, "HISS": 0.45, "r²SCAN": 0.42}, "absorbed_light_that_frees_the_carrier_eV": {"HSE06": 4.25, "DD-r²SCAN": 4.72, "HISS": 4.93, "r²SCAN": 3.49}, "doubts_on_the_cross_section": "An attractive centre often captures much faster through its hydrogen-like states.", "direct_multiphonon_cross_section_at_300_K_cm²": {"r²SCAN": 3e-19}, "in_HSE06": {"coupling_eV_per_u½Å": 0.023, "coupling_taken_at": "Ag_Hf(-2)", "Sommerfeld_factor_at_300_K": 45.0}}, "agreement_between_methods": {"the_level_lies": {"in the gap's upper half": "HSE06, DD-r²SCAN, HISS and r²SCAN"}, "the_electron's_capture_is": {"inverted": "HSE06, DD-r²SCAN, HISS and r²SCAN"}, "the_hole's_capture_is": {"inverted": "HSE06, DD-r²SCAN, HISS and r²SCAN"}, "range_of_λ_among_the_hybrids_as_percent_of_its_mean": 9}, "atoms_in_HSE06": {"orbital_that_takes_the_carrier": "By Löwdin's projections at x = 0.5 and one k-point, which can make like atoms differ, it has 50% on Ag1 (mostly d), 15% on O1 (mostly p), 9% on O2 (mostly p), 8% on O4 (mostly p) and 5% on O3 (mostly p), and 1% on the half of the atoms that is furthest from the defect.", "bonds_and_near_distances_that_change_most_Å_from_-2_to_-3": ["O4–Ag1 2.221 → 2.497", "O7–Ag1 2.782 → 2.522", "O6–Ag1 2.709 → 2.453", "O1–Ag1 2.060 → 2.253", "O2–Ag1 2.068 → 2.257", "O3–Ag1 2.121 → 2.302"], "columns": "atom | place at x = 0, in Å from the defect's middle | move to x = 1, in Å | moments at x = 0 and 1, in μB | Bader charges likewise", "nearest_atoms": ["Ag1 | 0.00 0.00 0.00 | 0.20 0.00 -0.35 | 0.53 0.00 | 1.09 0.69", "O1 | -1.65 -1.01 -0.70 | -0.11 -0.03 -0.03 | 0.13 0.00 | -1.25 -1.30", "O2 | -0.97 1.80 0.28 | 0.00 0.00 0.04 | 0.10 0.00 | -1.25 -1.29", "O3 | 0.94 -1.54 1.10 | 0.02 0.00 0.07 | 0.07 0.00 | -1.33 -1.36", "O4 | 1.39 1.16 1.29 | 0.09 0.09 0.11 | 0.11 0.00 | -1.33 -1.38", "O5 | -0.55 0.73 -2.50 | 0.00 -0.01 -0.11 | 0.00 0.00 | -1.31 -1.32", "O6 | 1.41 -1.61 -1.67 | 0.04 -0.03 -0.03 | 0.00 0.00 | -1.36 -1.36", "O7 | 1.93 1.29 -1.52 | 0.04 0.03 -0.04 | 0.00 0.00 | -1.38 -1.38"]}, "curves_in_HSE06": {"columns": "x | Q in u½Å | the cell's energy in eV above its own minimum, of Ag_Hf(-2) | of Ag_Hf(-3). Brackets mark a point that the curve leaves out, as one charge's electrons are changing their state there or before it, and a dash one that wasn't obtained.", "points": ["-1.58 | -7.44 | 2.581 | 5.447", "-1.16 | -5.43 | 1.394 | 4.043", "-0.76 | -3.58 | 0.605 | 2.851", "-0.38 | -1.80 | 0.151 | 1.836", "0.00 | 0.00 | 0.000 | 0.989", "0.25 | 1.17 | 0.060 | 0.563", "0.50 | 2.35 | 0.232 | 0.252", "0.75 | 3.52 | 0.497 | 0.063", "1.00 | 4.70 | 0.827 | 0.000", "1.37 | 6.44 | 1.382 | 0.137", "1.78 | 8.37 | (2.103) | 0.591", "2.22 | 10.41 | – | 1.390", "2.68 | 12.59 | – | 2.596"]}, "repeats": {"HSE06_in_96_sites_at_one_k_point": {"level_above_valence_band_eV": 3.03, "distance_u½Å": 4.67, "relaxation_energies_eV": [1.11, 1.26], "barriers_eV": {"electron": 0.52}, "sum_of_that_cell's_own_two_relaxation_energies_at_those_structures_eV": {"HSE06 in our DFT code": 1.717, "HSE06 in VASP 6.6.1, at 600 eV": 1.717, "the RPA on HSE06's orbitals, in our DFT code, for which one k-point is rough, above all in a narrow gap": 1.712}}, "HSE06_in_288_sites_at_one_k_point": {"level_above_valence_band_eV": 2.99, "distance_u½Å": 4.75, "relaxation_energies_eV": [1.11, 1.26], "barriers_eV": {"electron": 0.55, "hole": "1.1 to 1.7, by where the extension begins"}, "cross_sections_at_300_K_cm²": {"electron": "under 1e-24"}}}, "host_crystal": {"primitive_cell_Å": ["5.1136 0.0000 -0.0068", "0.0000 5.1816 0.0000", "-0.8647 0.0000 5.2237"], "supercell_matrix": [[-1, 2, -1], [1, 2, 1], [2, -1, -1]], "nearest_image_Å": 12.4, "means_over_directions_in_r²SCAN": {"optical_permittivity": 4.55, "static_permittivity": 17.6, "mean_longitudinal_optical_phonon_meV": 83}, "masses_of_one_band_and_valley_in_HSE06": {"electron": {"density_of_states": 1.6, "harmonic_mean": 1.3}, "hole": {"density_of_states": 3.1, "harmonic_mean": 2.7}}}, "run_times": ["HSE06 relaxation and search for lower electronic states in our DFT code, 3 runs (144 atoms): 27 to 44 s each on one H200.", "HSE06 in our DFT code: both charges' relaxations, the points of both curves, and the searches for lower electronic states, 3 runs (96 to 288 atoms): 138 to 806 s each on one H200.", "HSE06 relaxation of the perfect supercell, and band edges in the primitive cell, in our DFT code, 3 runs (96 to 288 atoms): 12 to 42 s each on one H200.", "HSE06 electron–phonon couplings with the band edges in our DFT code, 2 runs (144 to 288 atoms): 149 to 614 s each on one H200.", "DD-r²SCAN in our DFT code: both charges' relaxations, the points of both curves, and the searches for lower electronic states (144 atoms): 300 s on one H200.", "DD-r²SCAN relaxation of the perfect supercell, and band edges in the primitive cell, in our DFT code (144 atoms): 17 s on one H200.", "HISS in our DFT code: both charges' relaxations, the points of both curves, and the searches for lower electronic states (144 atoms): 336 s on one H200.", "HISS relaxation of the perfect supercell, and band edges in the primitive cell, in our DFT code (144 atoms): 49 s on one H200.", "r²SCAN in our DFT code: both charges' relaxations, the points of both curves, and the searches for lower electronic states (144 atoms): 946 s on 32 vCPUs (AMD EPYC).", "r²SCAN relaxation of the perfect supercell, and band edges in the primitive cell, in our DFT code (144 atoms): 20 s on 32 vCPUs (AMD EPYC).", "two points in the RPA on HSE06's orbitals in our DFT code, in the small cell, 2 runs (96 atoms): 247 to 445 s each on one H200."]}